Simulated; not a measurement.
{"formula": "SiC", "crystal": "3C-SiC", "space_group": "F-43m", "property": "how much a point defect lowers the lattice thermal conductivity", "of": {"defect": "Ba on Si's site", "site": "4a (0, 0, 0)", "charge": 2, "unpaired_electrons": 4, "guest's_distance_from_that_site_in_r²SCAN_Å": 0.0, "masses_amu": {"Ba": 137.3, "Si": 28.1}, "1e20_per_cm3_as_percent_of_the_atoms": 0.1}, "series": ["Defects on Si's site in 3C-SiC, at a charge of +2, as scatterers of heat", "Ba on Si's site in 3C-SiC, at each charge, as a scatterer of heat", "Ba on Si's site in different crystals, at a charge of +2, as a scatterer of heat"], "method": {"programs": "VASP 6.6.1 for the forces, phono3py 4.13 for three-phonon scattering and the Boltzmann equation, FourPhonon 1.3 for four-phonon scattering, and our own scripts for the sum over the three lowest branches, isotope scattering (by Tamura's formula), relaxations, force constants and T-matrix", "steps": ["The defect's spin and starting structure were taken from a separate search of ours in VASP, among several structures. By that search's energies in r²SCAN, set against HSE06's band edges, this is its stable charge for Fermi levels from 0 to 0.98 eV above the valence-band top, in a gap of 2.23 eV.", "It was relaxed in r²SCAN in supercells of 64 and 216 sites, and from r²SCAN's structure in HSE06 and in PBEsol in 64, each at that method's own lattice constants, in a uniform background charge, with its spin held. Since one k-point can distort a defect in the small supercell, r²SCAN relaxed it there with 4 symmetric ones, and the force that one alone then leaves was taken out of the other two methods' relaxations. Its distances and stretching constants are given for the large supercell in r²SCAN, and for the small one in the other two. ", "In each of those, force constants were calculated for the guest and its first neighbours, and for any far-moved or spin-bearing atoms and their neighbours, by moves of ±0.02 Å, with symmetry used for equivalent atoms. HSE06 and PBEsol take the change from the small supercell to the large one from r²SCAN. Further out, to about 8 Å, the change in the force constants comes from the defect's strain and the pure crystal's third-order constants.", "Each phonon's rate of scattering is the T-matrix's, which holds to all orders for one defect in an endless crystal (after Mingo and others, 2010). It's averaged over the defect's orientations, multiplied by the concentration, and added to the phonon's other rates. A rate that is given for a frequency is a weighted mean over the phonons within about 12% of it, each scaled to it as the fourth power (or within about 20% and as the square, for the pure crystal's). So near a sharp resonance it can be far from the rate at that very frequency. Mass and bonds interfere, so their separate parts don't add up to the whole. A resonance here is a frequency at which one scattering channel's phase shift rises through an odd multiple of π/2, where that channel scatters as strongly as it can. It may be sharp or very broad, and is counted only if the shift goes on by at least 0.1π before it falls back. The shifts are found with the crystal's spectrum smoothed over about 0.2% of its highest frequency, so a resonance that needs a sharper feature of that spectrum, such as a flat band's edge, isn't counted. In 200 tests on coarser grids of frequencies and wavevectors, 96% gave the same result within 3%. In the others the lowest resonance moved by up to 60%, or was found on only one grid.", "The pure crystal was relaxed in each method, at 0 K and with no thermal expansion. HSE06's was relaxed in r²SCAN with the hybrid's change in the forces and stress added, as found in a supercell of 64 atoms.", "Its harmonic force constants come from moving each atom by ±0.02 Å, in r²SCAN in a supercell of 216 atoms. HSE06's and PBEsol's are those, plus the method's own difference from r²SCAN in 64 atoms. Each supercell has one k-point, away from Γ, and a cutoff of 420 eV. The dipoles' long-range part has VASP's Born charges in PBEsol, and the electronic permittivity in r²SCAN from our DFT code. It's multiplied by 1.02 in HSE06 and 0.92 in PBEsol, as fitted to their distant force constants.", "Its third- and fourth-order constants were fitted to the forces in small, randomly shaken supercells, in r²SCAN and in PBEsol. HSE06 has no fit of its own. It takes r²SCAN's, with the third order multiplied by 1.02, the ratio of the two methods' cubic forces in one shaken supercell.", "The conductivity is the lattice's alone, with three-phonon, four-phonon and natural isotope scattering, and is a mean over directions unless one is named. Relaxation times were summed over a mesh of 29,791 wavevectors, except in the three lowest branches, which our own script summed over 6,000 distinct ones that crowd towards Γ. There the three- and four-phonon rates are interpolated, with the three-phonon ones near Γ calculated on meshes two and four times as fine. For longer waves than were calculated, both are taken to fall as the square of the frequency. What the full solution of the Boltzmann equation adds to the relaxation times' result was taken from a mesh of 9,261 wavevectors, and the tunnelling between branches was added."], "known_error": "This method missed our pass mark against measurements at 300 K. For 11 impurities that give few free carriers, r²SCAN's added thermal resistivity is typically off by a factor of 1.6, either way, where the mark was 1.5. The worst three are off by 2.5 to 3, and the conductivity itself typically by 22%. Of 21 pairs of their samples that differ clearly, 15 are in the right order. A twelfth impurity gave no result. It's much worse for dopants that give free carriers. For five in Si, 3C-SiC and GaN, the measured added resistivity is typically four times r²SCAN's, and can be far more, probably because the carriers' own scattering is left out. So these values aren't those of a crystal with that many free carriers. The change in the force constants is cut off beyond the nearest atoms, in every method alike. Against r²SCAN's own forces for a frozen sound wave, on ten dopants, that put the bonds' part of the scattering off by about 10% in the middle of the acoustic band, and by a typical factor of 1.5 (2.7 at worst) at the lowest frequencies tested, either way. Against published calculations of 12 defects, r²SCAN's added resistivity is within 40% for nine. For three shallow dopants it's about two to four times smaller than theirs, which we haven't explained."}, "results": {"r²SCAN": {"mean_conductivity_at_300_K_without_free_carriers_W_per_m_K": {"pure": 477, "1e17 per cm³": 474, "1e18 per cm³": 452, "1e19 per cm³": 353, "1e20 per cm³": 152, "1e21 per cm³": 35.5}, "defects_per_cm3_that_lower_it_by": {"a tenth": 2.4e+18, "half": 3.8e+19}, "with_1e20_defects_per_cm3": {"fall_at_300_K_percent": 68, "added_thermal_resistivity_at_300_K_m_K_per_kW": 4.5, "conductivity_at_300_K_with_part_of_the_scattering_W_per_m_K": {"the change of mass alone": 176, "the change of the bonds alone": 195}, "other_conductivities_W_per_m_K": {"at 200 K": {"pure": 921, "with_defects": 185}, "at 400 K": {"pure": 317, "with_defects": 130}, "at 600 K": {"pure": 190, "with_defects": 99.9}, "with boundaries that limit free paths to 20 nm, at 300 K": {"pure": 37.9, "with_defects": 29.3}, "with boundaries that limit free paths to 100 nm, at 300 K": {"pure": 115, "with_defects": 63.3}, "with boundaries that limit free paths to 1000 nm, at 300 K": {"pure": 282, "with_defects": 98.6}}, "below_which_half_of_the_heat_is_carried_by_relaxation_times_at_300_K": {"frequency_THz": {"pure": 5.7}, "free_path_nm": {"pure": 470}}, "mean_scattering_rates_of_phonons_at_300_K_per_ns": {"2 THz": {"by_the_defects": 5.3, "by_their_mass_alone": 1.4, "by_their_bonds_alone": 0.73, "in_the_pure_crystal": 1.9}, "3 THz": {"by_the_defects": 920, "by_their_mass_alone": 12, "by_their_bonds_alone": 4.7, "in_the_pure_crystal": 9.2}, "4 THz": {"by_the_defects": 91, "by_their_mass_alone": 110, "by_their_bonds_alone": 24, "in_the_pure_crystal": 8.1}, "6 THz": {"by_the_defects": 50, "by_their_mass_alone": 240, "by_their_bonds_alone": 350, "in_the_pure_crystal": 25}, "8 THz": {"by_the_defects": 120, "by_their_mass_alone": 75, "by_their_bonds_alone": 150, "in_the_pure_crystal": 28}, "12 THz": {"by_the_defects": 110, "by_their_mass_alone": 60, "by_their_bonds_alone": 81, "in_the_pure_crystal": 100}}}, "lowest_resonance": {"frequency_THz": 3.1}, "the_guest's_neighbours": [{"to": "4 C", "distance_Å": 2.39, "stretching_constant_eV_per_Å2": 7.0}], "Si's_neighbours_in_the_pure_crystal": [{"to": "4 C", "distance_Å": 1.89, "stretching_constant_eV_per_Å2": 10.0}], "principal_stiffnesses_against_moving_that_atom_alone_eV_per_Å2": {"Ba": [13.7, 13.7, 13.7], "Si in the pure crystal": [26.3, 26.3, 26.3]}}, "HSE06": {"mean_conductivity_at_300_K_without_free_carriers_W_per_m_K": {"pure": 517, "1e17 per cm³": 513, "1e18 per cm³": 490, "1e19 per cm³": 378, "1e20 per cm³": 157, "1e21 per cm³": 36.0}, "defects_per_cm3_that_lower_it_by": {"a tenth": 2.3e+18, "half": 3.5e+19}, "with_1e20_defects_per_cm3": {"fall_at_300_K_percent": 70, "added_thermal_resistivity_at_300_K_m_K_per_kW": 4.4, "conductivity_at_300_K_with_part_of_the_scattering_W_per_m_K": {"the change of mass alone": 183, "the change of the bonds alone": 199}, "other_conductivities_W_per_m_K": {"at 200 K": {"pure": 986, "with_defects": 188}, "at 400 K": {"pure": 344, "with_defects": 135}, "at 600 K": {"pure": 207, "with_defects": 105}, "with boundaries that limit free paths to 20 nm, at 300 K": {"pure": 39.1, "with_defects": 30.1}, "with boundaries that limit free paths to 100 nm, at 300 K": {"pure": 121, "with_defects": 65.5}, "with boundaries that limit free paths to 1000 nm, at 300 K": {"pure": 305, "with_defects": 103}}, "below_which_half_of_the_heat_is_carried_by_relaxation_times_at_300_K": {"frequency_THz": {"pure": 5.8}, "free_path_nm": {"pure": 510}}, "mean_scattering_rates_of_phonons_at_300_K_per_ns": {"2 THz": {"by_the_defects": 5.9, "by_their_mass_alone": 1.4, "by_their_bonds_alone": 0.79, "in_the_pure_crystal": 1.9}, "3 THz": {"by_the_defects": 1100, "by_their_mass_alone": 12, "by_their_bonds_alone": 5.3, "in_the_pure_crystal": 8.5}, "4 THz": {"by_the_defects": 78, "by_their_mass_alone": 110, "by_their_bonds_alone": 29, "in_the_pure_crystal": 7.4}, "6 THz": {"by_the_defects": 50, "by_their_mass_alone": 240, "by_their_bonds_alone": 350, "in_the_pure_crystal": 22}, "8 THz": {"by_the_defects": 120, "by_their_mass_alone": 75, "by_their_bonds_alone": 150, "in_the_pure_crystal": 28}, "12 THz": {"by_the_defects": 110, "by_their_mass_alone": 61, "by_their_bonds_alone": 84, "in_the_pure_crystal": 91}}}, "lowest_resonance": {"frequency_THz": 3.0}, "the_guest's_neighbours": [{"to": "4 C", "distance_Å": 2.37, "stretching_constant_eV_per_Å2": 7.4}], "Si's_neighbours_in_the_pure_crystal": [{"to": "4 C", "distance_Å": 1.88, "stretching_constant_eV_per_Å2": 10.5}], "principal_stiffnesses_against_moving_that_atom_alone_eV_per_Å2": {"Ba": [13.6, 13.6, 13.6], "Si in the pure crystal": [27.0, 27.0, 27.0]}}, "PBEsol": {"mean_conductivity_at_300_K_without_free_carriers_W_per_m_K": {"pure": 463, "1e17 per cm³": 459, "1e18 per cm³": 439, "1e19 per cm³": 339, "1e20 per cm³": 139, "1e21 per cm³": 32.0}, "defects_per_cm3_that_lower_it_by": {"a tenth": 2.3e+18, "half": 3.5e+19}, "with_1e20_defects_per_cm3": {"fall_at_300_K_percent": 70, "added_thermal_resistivity_at_300_K_m_K_per_kW": 5.0, "conductivity_at_300_K_with_part_of_the_scattering_W_per_m_K": {"the change of mass alone": 167, "the change of the bonds alone": 172}, "other_conductivities_W_per_m_K": {"at 200 K": {"pure": 892, "with_defects": 168}, "at 400 K": {"pure": 306, "with_defects": 119}, "at 600 K": {"pure": 182, "with_defects": 92.1}, "with boundaries that limit free paths to 20 nm, at 300 K": {"pure": 37.5, "with_defects": 28.1}, "with boundaries that limit free paths to 100 nm, at 300 K": {"pure": 113, "with_defects": 59.5}, "with boundaries that limit free paths to 1000 nm, at 300 K": {"pure": 279, "with_defects": 92.3}}, "below_which_half_of_the_heat_is_carried_by_relaxation_times_at_300_K": {"frequency_THz": {"pure": 5.5}, "free_path_nm": {"pure": 510}}, "mean_scattering_rates_of_phonons_at_300_K_per_ns": {"2 THz": {"by_the_defects": 8.8, "by_their_mass_alone": 1.6, "by_their_bonds_alone": 1.1, "in_the_pure_crystal": 2.6}, "3 THz": {"by_the_defects": 970, "by_their_mass_alone": 16, "by_their_bonds_alone": 7.8, "in_the_pure_crystal": 8.7}, "4 THz": {"by_the_defects": 59, "by_their_mass_alone": 170, "in_the_pure_crystal": 7.2}, "6 THz": {"by_the_defects": 56, "by_their_mass_alone": 180, "by_their_bonds_alone": 260, "in_the_pure_crystal": 25}, "8 THz": {"by_the_defects": 140, "by_their_mass_alone": 71, "by_their_bonds_alone": 160, "in_the_pure_crystal": 32}, "12 THz": {"by_the_defects": 120, "by_their_mass_alone": 65, "by_their_bonds_alone": 80, "in_the_pure_crystal": 100}}}, "lowest_resonance": {"frequency_THz": 2.9}, "the_guest's_neighbours": [{"to": "4 C", "distance_Å": 2.38, "stretching_constant_eV_per_Å2": 6.9}], "Si's_neighbours_in_the_pure_crystal": [{"to": "4 C", "distance_Å": 1.89, "stretching_constant_eV_per_Å2": 10.1}], "principal_stiffnesses_against_moving_that_atom_alone_eV_per_Å2": {"Ba": [12.7, 12.7, 13.2], "Si in the pure crystal": [25.2, 25.2, 25.2]}}}, "structure": {"host": {"cell_in_Å": {"r²SCAN": {"a": 4.354}, "HSE06": {"a": 4.344}, "PBEsol": {"a": 4.358}}, "sites_in_r²SCAN": [["Si", "4a", 0.0, 0.0, 0.0], ["C", "4c", 0.25, 0.25, 0.25]], "starting_structure": "a measured one from the Crystallography Open Database"}, "the_guest's_place_in_r²SCAN_as_fractions_of_the_cell": [0.0, 0.0, 0.0], "nearby_atoms_in_r²SCAN_in_Å_from_the_guest_with_x_along_a_and_y_in_the_plane_of_a_and_b": [["Ba", 0.0, 0.0, 0.0], ["C", 1.38, 1.38, 1.38], ["C", -1.38, -1.38, 1.38], ["C", -1.38, 1.38, -1.38], ["C", 1.38, -1.38, -1.38], ["Si", 2.26, 2.26, -0.01], ["Si", -2.26, -2.26, 0.0], ["Si", -2.26, 0.0, -2.26], ["Si", 0.01, 2.26, -2.26], ["Si", 2.26, 0.0, 2.26], ["Si", 0.0, -2.26, 2.26], ["Si", 2.26, -2.26, 0.0], ["Si", 0.0, -2.26, -2.26], ["Si", 2.26, 0.01, -2.26], ["Si", -2.26, 2.26, 0.0], ["Si", -2.26, 0.0, 2.26], ["Si", 0.0, 2.26, 2.26]]}, "notes": {"on all the methods": ["These values are for this defect alone, spread at random, with no clusters or precipitates. The higher concentrations may be far more than the crystal can dissolve.", "A charged defect comes with free carriers or with other defects that balance its charge, and their own scattering is left out, as is any heat that carriers conduct. For a shallow dopant, the free carriers can scatter more than the dopant does.", "The charge's pull on the ions is included only within the supercell. In 16 tests in r²SCAN, carrying it on to 11 Å by Coulomb's law typically raised the added resistivity by about 10% (from −4 to +21%), so it's probably a little low here, unless other charges screen that pull. The rates at the lowest frequencies typically rose by half, and at most nearly threefold, while some others fell. In 56 more tests it moved the lowest resonance by over 10% in about a tenth, and at most by a factor of two.", "Scattering by the defect's spin, or by its hopping between equivalent distortions, is left out.", "Spin–orbit coupling is left out.", "In r²SCAN, the added resistivity at 1e20 per cm³ changes by 7.6% without the finest mesh of wavevectors, by relaxation times.", "The pure crystal's own force constants and scattering rates were calculated once beforehand, in 93 core-hours, which the runs below leave out.", "VASP prints its BRMIX warning once in a charged cell's first, rough run, since that starts from neutral atoms' density. That one is harmless."], "on PBEsol": ["Left free, it lost some of the symmetry of r²SCAN's structure in the small supercell, but gained under 1 meV by that. The single k-point lacks that symmetry too and is the likely cause, so it was relaxed again with the symmetry held, and that is the structure used. "]}, "run_times": ["r²SCAN relaxation in VASP, 2 runs (64 to 216 atoms): 644 to 1,400 s each on 32 vCPUs (AMD EPYC, Intel Xeon).", "r²SCAN relaxation in VASP (64 atoms): 157 s on 16 vCPUs (AMD EPYC).", "r²SCAN force constants in VASP (64 atoms): 734 s on 16 vCPUs (AMD EPYC).", "the change in the force constants, and the supercell's stability, 4 runs: 2 s each on 4 vCPUs (AMD EPYC, Intel Xeon).", "r²SCAN force constants in VASP, 3 runs (216 atoms): 1,715 to 3,465 s each on 32 vCPUs (AMD EPYC, Intel Xeon).", "the T-matrix, and the Boltzmann equation in phono3py, 3 runs: 291 to 381 s each on 16 vCPUs (AMD EPYC, Intel Xeon).", "the scattering's phase shifts, for any resonances, 3 runs: 87 to 98 s each on 16 vCPUs (Intel Xeon).", "HSE06 relaxation in VASP (64 atoms): 374 s on 16 vCPUs (Intel Xeon).", "HSE06 single point, with the orbitals' phases, in VASP (64 atoms): 229 s on 16 vCPUs (AMD EPYC).", "HSE06 force constants in VASP (64 atoms): 2,282 s on 16 vCPUs (AMD EPYC).", "PBEsol relaxation in VASP, 2 runs (64 atoms): 129 to 152 s each on 16 vCPUs (AMD EPYC).", "PBEsol force constants in VASP (64 atoms): 615 s on 16 vCPUs (Intel Xeon)."]}